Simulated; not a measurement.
{"formula": "CaFeV(P2O7)2", "space_group": "P1", "property": "band gap", "method": {"name": "HSE06, without phonons or spin–orbit coupling", "program": "dft", "known_error": "In our tests on 44 magnetic insulators of 3d metals, HSE06 missed the measured gap, mostly an edge of absorption, by 0.7 eV on average, and was usually too wide."}, "notes": ["The least direct gap is taken within one spin.", "HSE06 can hold up moments and open a false gap in a compound that is really a metal, as many with one d electron or a mixed valence are.", "Coordinates of k are in the reciprocal axes of the conventional cell.", "The remaining notes are on the crystal's structure and ground state.", "r²SCAN+U can choose the wrong magnetic order, or give one to a crystal that really has none."], "caution": "The crystal's structure or ground state is in some doubt; see the notes after the results.", "structure": {"cell": {"a": 4.911, "b": 6.754, "c": 8.569, "alpha": 85.54, "beta": 86.99, "gamma": 76.21}, "sites": [["Ca", "1a", -0.0399, 0.0562, -0.0291], ["Fe", "1a", 0.4627, 0.6809, 0.8569], ["V", "1a", 0.8603, 0.2791, 0.3869], ["P", "1a", 0.0045, 0.5084, 0.0711], ["P", "1a", 0.2699, 0.4824, 0.5637], ["P", "1a", 0.4256, 0.1253, 0.1692], ["P", "1a", 0.9483, 0.8795, 0.6293], ["O", "1a", 0.0304, 0.3758, 0.5488], ["O", "1a", 0.1393, 0.9432, 0.7393], ["O", "1a", 0.1358, 0.7194, 0.5177], ["O", "1a", 0.1155, 0.6949, 0.0194], ["O", "1a", 0.2304, 0.1107, 0.3085], ["O", "1a", 0.2668, 0.3153, 0.0544], ["O", "1a", 0.3739, 0.4584, 0.7266], ["O", "1a", 0.4922, 0.428, 0.4329], ["O", "1a", 0.4795, 0.959, 0.0547], ["O", "1a", 0.7261, 0.7931, 0.7156], ["O", "1a", 0.7082, 0.1641, 0.2074], ["O", "1a", 0.7912, 0.4624, 0.9671], ["O", "1a", 0.8177, 0.0559, 0.5117], ["O", "1a", 0.9171, 0.4993, 0.2456]], "relaxed_in": "r²SCAN+U (U = 2.5 eV on Fe and 1 eV on V)", "starting_structure": "a calculated one from the Alexandria database"}, "values": {"band_gap_eV": 1.14, "gap_type": "between opposite spins", "valence_top_at": "zone-boundary point k = (0.5, 0, 0)", "conduction_bottom_at": "zone-boundary point k = (0.5, 0.5, 0)", "least_direct_gap_eV": 1.82, "least_direct_gap_at": "zone-boundary point k = (0.5, 0.5, 0)", "sizes_of_the_largest_moments_within_atomic_spheres_μB": {"Fe": 3.4, "V": 0.79}}, "ground_state": {"method": "r²SCAN+U", "program": "dft", "energy_above_hull_meV_per_atom": 74, "band_gap_eV": 0.47, "magnetic_order": "ferromagnetic", "kind_of_order_is_decided_in_this_method": false}, "notes_on_the_results": {"notes": ["The valence top is in the minority spin, and the conduction bottom in the other.", "The remaining notes are on the crystal's structure and ground state.", "The crystal's relaxation moved far from the starting structure.", "Another structure of this formula, one from the Materials Project in space group P1 too but with its atoms arranged differently, lies 55 meV per atom below the crystal.", "The magnetic order is undecided, since the lowest states are too close to rank with confidence."]}, "run_times": {"this_property": ["HSE06 single point with band energies (21 atoms, 30 k-points, bands at 7 k-points, spin-polarised): 1.7 min on 16 vCPUs (Intel Xeon)."]}}